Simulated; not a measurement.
{"formula": "NaTl3Pa2Te6", "space_group": "C2/m", "property": "Bader charges", "method": {"name": "r²SCAN+rVV10, with Bader's analysis of the density", "program": "our DFT code", "known_error": "In our tests on over 100 crystals, our DFT code's and VASP's mean charges of an element differed by 0.01 e in the median, and by about 0.3 e at most, in perchlorates, where our DFT code's match a calculation with all the electrons."}, "notes": ["A Bader charge is not an oxidation state: in a salt it's usually smaller, and in an alloy it also counts how the atoms share the space.", "Our own script averages the atoms' charges, and gives any maximum of the density on a bond between two like atoms of a non-metal or metalloid to those atoms.", "The values leave out spin–orbit coupling.", "The remaining notes are on the crystal's structure and ground state.", "Few compounds of Pa have been made, so a missing competing phase is likelier than usual.", "A partly filled 5f shell has several states in r²SCAN, and a calculation can end in one that is up to 0.1 eV per atom above the lowest, with another gap and another ranking of the magnetic orders.", "With moments on an open 5f shell, the gap in r²SCAN+rVV10 was typically one to two thirds of HSE06's in our tests, both without spin–orbit coupling, which may narrow them.", "With spin–orbit coupling a gap in r²SCAN+rVV10 is usually too narrow, so it needn't be nearer the real one than the gap without.", "r²SCAN+rVV10 can choose the wrong magnetic order, or give one to a crystal that really has none."], "caution": "The crystal's structure or ground state is in some doubt; see the notes after the results.", "values": {"mean_charges_e": {"Na": 0.85, "Tl": 0.49, "Pa": 1.88, "Te": -1.01}, "mean_basin_volumes_Å3": {"Na": 10.2, "Tl": 32.4, "Pa": 23.9, "Te": 44.8}}, "structure": {"cell": {"a": 20.767, "b": 4.505, "c": 9.571, "beta": 108.67}, "sites": [["Na", "2a", 0, 0, 0], ["Tl", "2c", 0, 0, 0.5], ["Tl", "4i", 0.3447, 0, 0.1754], ["Pa", "4i", 0.3368, 0, 0.6805], ["Te", "4i", 0.17, 0, 0.1032], ["Te", "4i", 0.1749, 0, 0.5572], ["Te", "4i", 0.4856, 0, 0.7544]], "relaxed_in": "r²SCAN+rVV10", "starting_structure": "a calculated one from the Alexandria database"}, "ground_state": {"method": "r²SCAN+rVV10", "program": "our DFT code", "energy_above_hull_meV_per_atom": 38, "magnetic_order": "antiferromagnetic"}, "notes_on_the_results": {"notes": ["The remaining notes are on the crystal's structure and ground state.", "The ground state's moments on protactinium are the spins alone, without the orbital moments that spin–orbit coupling brings. The real moments on protactinium, and their order, may be quite different, or they may vanish.", "The ground state's band edges weren't searched for again with spin–orbit coupling, so its gap with that may be too wide."]}, "run_times": {"this_property": ["Our DFT code, r²SCAN+rVV10 single point with Bader charges (24 atoms, 48 k-points, spin-polarised): 27 min on 32 vCPUs (Intel Xeon)."]}}